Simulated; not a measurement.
{"formula": "Ba2NiRuO6", "space_group": "Fm-3m", "property": "relaxed structure and formation energy", "method": {"name": "r²SCAN+U (U = 2.4 eV on Ni)", "program": "dft", "known_error": "On oxides and halides with a U in our tests, it missed measured formation enthalpies by 0.03 eV per atom and volumes by 1% on average. Its competing phases and elements may have used any of our builds. Put on one zero, their energies agreed within 0.13 meV per atom in nine of ten, but about one magnetic run in fifty ended in another state."}, "notes": ["A learned potential took the relaxation's first steps, and DFT finished it. No distortion of lower symmetry was looked for, except any that an order of spins or orbitals brings, so the crystal may be unstable against one.", "The hull is built from a list of measured and predicted phases of these elements, in the same method. Most of those were relaxed by a learned potential and then loosely by DFT, which in a few left the potential's cell as it was.", "The energies of the metals with a U, and of O₂, F₂ and Cl₂, each have a shift that is fitted to measured formation enthalpies.", "The states at the Fermi level are averaged over about 0.1 eV.", "The formation energy is relative to bcc Ba, Ni's fitted energy, hcp Ru and O₂'s fitted energy.", "The calculation leaves out spin–orbit coupling, which is strong on Ru, and can change or remove the moments, and with them the order and any gap.", "r²SCAN+U can choose the wrong magnetic order, or give one to a crystal that really has none."], "caution": "Some of these results are doubtful; see the notes after them.", "values": {"formation_energy_eV_per_atom": -2.071, "energy_above_hull_meV_per_atom": 21, "band_gap_eV": 0.0, "states_at_fermi_level_per_eV_per_atom": 0.68, "unenhanced_sommerfeld_coefficient_mJ_per_K2_per_mol_of_atoms": 1.61, "density_g_per_cm3": 6.82, "volume_Å3_per_atom": 12.92, "magnetic_order": "ferromagnetic", "kind_of_order_is_decided_in_this_method": true, "net_moment_μB_per_formula_unit": 4.0, "dimensions_of_bonding": 3, "is_polar": false, "nearest_neighbours_Å": {"Ru–O": 1.93, "Ni–O": 2.08, "Ba–O": 2.84}, "neighbours": {"Ba": "12 O at 2.84 Å [BaO₁₂ cuboctahedron]", "Ni": "6 O at 2.08 Å [NiO₆ octahedron]", "Ru": "6 O at 1.93 Å [RuO₆ octahedron]", "O": "1 Ru at 1.93 Å, 1 Ni at 2.08 Å (Ru–O–Ni 180°) and 4 Ba at 2.84 Å"}, "shortest_distances_of_other_pairs_Å": {"Ba–Ni": 3.47, "Ba–Ru": 3.47}, "lowest_mixture_of_other_formulas": [{"formula": "Ba3NiRu2O9", "space_group": "P6_3/mmc", "share_of_atoms": 0.75, "formation_energy_eV_per_atom": -2.164, "structure_is_from": "the Materials Project"}, {"formula": "BaNiO3", "space_group": "P6_3/mmc", "share_of_atoms": 0.25, "formation_energy_eV_per_atom": -1.875, "structure_is_from": "the Materials Project"}], "energy_above_that_mixture_meV_per_atom": 21}, "structure": {"cell": {"a": 8.025}, "sites": [["Ba", "8c", 0.25, 0.25, 0.25], ["Ni", "4a", 0, 0, 0], ["Ru", "4b", 0.5, 0.5, 0.5], ["O", "24e", 0.2597, 0, 0]], "relaxed_in": "r²SCAN+U (U = 2.4 eV on Ni)", "before_relaxation": {"source": "a calculated one from the Alexandria database", "space_group": "Fm-3m", "cell": {"a": 8.13}, "sites": [["Ba", "8c", 0.25, 0.25, 0.25], ["Ni", "4a", 0, 0, 0], ["Ru", "4b", 0.5, 0.5, 0.5], ["O", "24e", 0.2592, 0, 0]]}}, "notes_on_the_results": {"notes": ["Through its 12 O, Ba shares faces with 6 Ba, 4 Ni and 4 Ru, and corners with 12 Ba. Through its 6 O, Ni shares faces with 8 Ba, and corners with 6 Ru. Through its 6 O, Ru shares faces with 8 Ba, and corners with 6 Ni.", "Learned potentials relaxed some other structures of this formula and put them higher, and DFT didn't calculate them, so one may still be lower. The nearest is in space group P6_3/mmc, and is estimated to lie about 30 meV per atom higher.", "The relaxed crystal is itself among the listed phases, one from Alexandria.", "The Ru ions lie on a symmetry axis and, by a rough count from the net moment, may have their d level partly filled. Uniform strains that split it led to no clearly lower state, but no run started from a Jahn–Teller distortion that alternates from ion to ion. So r²SCAN+U could have missed a gap that needs such a distortion, or an order of the orbitals or charges.", "Occupations of the d shells' natural orbitals, out of 1 for each spin, with U = 2.4 eV on Ni: Ni, majority 1.00 × 3, 0.99 × 2 and minority 0.99 × 3, 0.14 × 2.", "The electrons with a U may settle in several states, and this is the lowest that a search found in this cell.", "The crystal comes out as a metal with its U, which suits insulators: a U favours moments, and an order of charges or orbitals that would open a gap can be missed."]}, "run_times": {"relaxation_and_ground_state": ["The learned potential PET-OMat, first guess at the structure, which DFT may not use (10 atoms): 10 s on 4 vCPUs (AMD EPYC).", "r²SCAN+U single point, 22 runs: from 6 s (10 atoms, 6×6×6 k-mesh, light settings) to 46 s (20 atoms, 108 k-points, spin-polarised, light settings) on 4 vCPUs, summing to 5.5 min.", "r²SCAN+U single point, 4 runs (spin-polarised): from 15 s (40 atoms, 54 k-points, light settings) to 48 s (40 atoms, 216 k-points) on 16 vCPUs (AMD EPYC), summing to 1.8 min.", "r²SCAN+U search for the lowest filling of the orbitals, 2 runs (10 atoms, 3×3×3 k-mesh, spin-polarised, light settings): 5 to 13 s each on 4 vCPUs (AMD EPYC).", "r²SCAN+U relaxation, 3 runs (spin-polarised, 5 steps): from 6 s (10 atoms, 7×7×7 k-mesh) to 1.7 min (40 atoms, 216 k-points) on 16 vCPUs (AMD EPYC), summing to 2.4 min.", "r²SCAN+U single point with band energies (10 atoms, 864 k-points, bands at 72 k-points, spin-polarised): 12 s on 16 vCPUs (AMD EPYC).", "r²SCAN+U single point with band energies (10 atoms, 864 k-points, bands at 5 k-points, spin-polarised): 17 s on 4 vCPUs (AMD EPYC).", "Together these used 95 vCPU-minutes."]}}